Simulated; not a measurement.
{"formula": "CeCuPb", "space_group": "P6_3/mmc", "property": "Bader charges", "method": {"name": "r²SCAN, with Bader's analysis of the density", "program": "our DFT code", "known_error": "In our tests on over 100 crystals, our DFT code's and VASP's mean charges of an element differed by 0.01 e in the median, and by about 0.3 e at most, in perchlorates, where our DFT code's match a calculation with all the electrons."}, "notes": ["A Bader charge is not an oxidation state: in a salt it's usually smaller, and in an alloy it also counts how the atoms share the space.", "Our own script averages the atoms' charges, and gives any maximum of the density on a bond between two like atoms of a non-metal or metalloid to those atoms.", "The values leave out spin–orbit coupling.", "The remaining notes are on the crystal's structure and ground state.", "r²SCAN leaves the 4f electron of trivalent Ce at the Fermi level, which can make an insulator a metal. A partly filled 4f shell has several states in r²SCAN, and a calculation can end in one that is up to 0.1 eV per atom above the lowest.", "r²SCAN can give a metal moments that are too large, or that the real one lacks, and can choose the wrong order."], "caution": "Some of these results are doubtful; see the notes after them.", "values": {"mean_charges_e": null}, "structure": {"cell": {"a": 4.617, "c": 8.194}, "sites": [["Ce", "2a", 0, 0, 0], ["Cu", "2c", "1/3", "2/3", 0.25], ["Pb", "2d", "1/3", "2/3", 0.75]], "relaxed_in": "r²SCAN", "starting_structure": "a calculated one from the Open Quantum Materials Database"}, "ground_state": {"method": "r²SCAN", "program": "our DFT code", "energy_above_hull_meV_per_atom": 45, "magnetic_order": "antiferromagnetic", "kind_of_order_is_decided_in_this_method": false}, "notes_on_the_results": {"notes": ["A run for this analysis departs from the ground state's: the energy differs by over 25 meV per atom. So one of the two isn't converged, or they are in different states. For that reason its figures, which follow, don't count as the crystal's values.", "Bader charges, in e, as each element's mean: Ce +1.48, Cu −0.39 and Pb −1.09.", "The atoms' regions have mean volumes, in Å³, of: Ce 23.3, Cu 19.3 and Pb 33.0.", "The remaining notes are on the crystal's structure and ground state.", "The crystal lies 45 meV per atom above another structure of this formula, one from OQMD in space group F-43m.", "The magnetic order is undecided, since the lowest states are too close to rank with confidence.", "Spin–orbit coupling takes the ground state's density of states at the Fermi level from 0.13 to 0.15 per eV per atom."]}, "run_times": {"this_property": ["Our DFT code, r²SCAN single point with Bader charges (12 atoms, 378 k-points, spin-polarised): 6.9 min on 16 vCPUs (AMD EPYC)."]}}